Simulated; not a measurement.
{"formula": "YPt4In4", "space_group": "P6_3/mmc", "property": "phonon spectrum", "method": {"name": "harmonic phonons by finite displacements in r²SCAN", "program": "The DFT code for the forces and phonopy 4.13 for the interpolation, with our own scripts for the force constants and sums", "known_error": "In our tests on crystals that r²SCAN makes metals without moments, the entropy at 298 K was typically 2% from the measured one and at worst 13% too low (13 crystals), the highest optical frequency at Γ, without any longitudinal shift, typically 4% and at worst 14% (14), and the zone's boundary wasn't tested."}, "notes": ["The force constants are from frozen waves at 8 distinct wavevectors, on a superlattice that is at least 18 Å across.", "The k-mesh stands for a supercell 37 Å across, and not the 48 or more that we aim at in a metal, to keep within our limits on one calculation's memory and time. The softest waves were calculated again with more k-points.", "The electrons are smeared by 0.15 eV, which weakens any anomaly that comes from the Fermi surface.", "The sums over the modes are given whether or not the crystal survives to each temperature, and leave out anharmonicity, thermal expansion and the electrons' part.", "The k-points can move a metal's low modes far: in our tests a denser mesh raised one by half in one metal, and made a large imaginary one real in another.", "An instability that the Fermi surface causes between the calculated wavevectors could be missed, as could a weak one to a uniform strain.", "The Debye temperature is that of a Debye spectrum with the same mean frequency, and can lie far from the usual one, which rests on the sound waves.", "The dispersion's lines are in the reciprocal axes of the conventional cell, and run from Γ up to the wave that doubles the primitive cell. A point with * is interpolated, which is least sure for the lowest branches, and can make a real mode imaginary.", "The values leave out spin–orbit coupling."], "values": {"has_imaginary_modes": false, "highest_frequency_cm-1": 189, "optical_frequencies_at_gamma_cm-1": [29, 29, 36, 36, 50, 50, 63, 66, 71, 71, 77, 77, 79, 79, 82, 82, 89, 90, 94, 98, 100, 103, 106, 108, 108, 108, 108, 120, 123, 130, 130, 130, 130, 151, 151, 152, 152, 166, 169, 169, 169, 169, 170, 171, 171, 171, 172, 172, 172, 177, 178], "frequencies_at_zone_boundary_cm-1": {"A": [16, 16, 16, 16, 35, 35, 45, 45, 45, 45, 73, 73, 73, 73, 81, 81, 81, 81, 85, 85, 89, 89, 98, 98, 104, 104, 108, 108, 108, 108, 120, 120, 130, 130, 130, 130, 151, 151, 151, 151, 166, 166, 168, 168, 168, 168, 168, 168, 171, 171, 171, 171, 176, 176], "M": [51, 52, 58, 58, 59, 66, 67, 69, 69, 70, 71, 72, 76, 76, 76, 77, 78, 82, 92, 93, 94, 94, 95, 97, 98, 101, 101, 102, 105, 109, 113, 120, 124, 125, 126, 128, 138, 139, 141, 141, 152, 155, 168, 169, 172, 173, 175, 176, 180, 181, 185, 186, 187, 188], "L": [52, 52, 58, 58, 63, 63, 67, 67, 68, 68, 72, 72, 76, 76, 76, 76, 80, 80, 92, 92, 93, 93, 96, 96, 100, 100, 101, 101, 107, 107, 117, 117, 124, 124, 128, 128, 139, 139, 141, 141, 154, 154, 169, 169, 173, 173, 175, 175, 181, 181, 185, 185, 187, 187]}, "dispersion_cm-1": {"(ζ, 0, 0)": {"ζ = 0": [0, 0, 0, 29, 29, 36, 36, 50, 50, 63, 66, 71, 71, 77, 77, 79, 79, 82, 82, 89, 90, 94, 98, 100, 103, 106, 108, 108, 108, 108, 120, 123, 130, 130, 130, 130, 151, 151, 152, 152, 166, 169, 169, 169, 169, 170, 171, 171, 171, 172, 172, 172, 177, 178], "ζ = 1/4": [37, 40, 45, 46, 51, 53, 56, 59, 66, 68, 69, 73, 74, 75, 76, 78, 78, 84, 89, 92, 92, 93, 96, 96, 100, 100, 102, 102, 108, 108, 113, 116, 126, 128, 128, 128, 144, 144, 152, 153, 153, 155, 168, 169, 170, 172, 172, 173, 177, 177, 180, 183, 185, 185], "ζ = 1/2": [51, 52, 58, 58, 59, 66, 67, 69, 69, 70, 71, 72, 76, 76, 76, 77, 78, 82, 92, 93, 94, 94, 95, 97, 98, 101, 101, 102, 105, 109, 113, 120, 124, 125, 126, 128, 138, 139, 141, 141, 152, 155, 168, 169, 172, 173, 175, 176, 180, 181, 185, 186, 187, 188]}, "(ζ, ζ, 0)": {"ζ = 0": [0, 0, 0, 29, 29, 36, 36, 50, 50, 63, 66, 71, 71, 77, 77, 79, 79, 82, 82, 89, 90, 94, 98, 100, 103, 106, 108, 108, 108, 108, 120, 123, 130, 130, 130, 130, 151, 151, 152, 152, 166, 169, 169, 169, 169, 170, 171, 171, 171, 172, 172, 172, 177, 178], "ζ = 1/3*": [62, 62, 63, 64, 66, 66, 69, 69, 72, 72, 75, 76, 76, 77, 80, 80, 84, 84, 84, 85, 86, 86, 90, 91, 95, 95, 105, 105, 106, 106, 109, 109, 113, 113, 140, 141, 144, 144, 147, 147, 152, 153, 156, 156, 172, 172, 175, 175, 182, 182, 186, 186, 188, 188], "ζ = 1/2": [51, 52, 58, 58, 59, 66, 67, 69, 69, 70, 71, 72, 76, 76, 76, 77, 78, 82, 92, 93, 94, 94, 95, 97, 98, 101, 101, 102, 105, 109, 113, 120, 124, 125, 126, 128, 138, 139, 141, 141, 152, 155, 168, 169, 172, 173, 175, 176, 180, 181, 185, 186, 187, 188]}, "(0, 0, ζ)": {"ζ = 0": [0, 0, 0, 29, 29, 36, 36, 50, 50, 63, 66, 71, 71, 77, 77, 79, 79, 82, 82, 89, 90, 94, 98, 100, 103, 106, 108, 108, 108, 108, 120, 123, 130, 130, 130, 130, 151, 151, 152, 152, 166, 169, 169, 169, 169, 170, 171, 171, 171, 172, 172, 172, 177, 178], "ζ = 1/4*": [8, 8, 17, 24, 24, 40, 40, 49, 49, 51, 72, 72, 75, 75, 76, 80, 80, 82, 82, 88, 89, 92, 98, 99, 103, 105, 108, 108, 108, 108, 120, 122, 130, 130, 130, 130, 151, 151, 151, 151, 166, 168, 168, 169, 169, 169, 169, 170, 171, 171, 171, 171, 176, 177], "ζ = 1/2": [16, 16, 16, 16, 35, 35, 45, 45, 45, 45, 73, 73, 73, 73, 81, 81, 81, 81, 85, 85, 89, 89, 98, 98, 104, 104, 108, 108, 108, 108, 120, 120, 130, 130, 130, 130, 151, 151, 151, 151, 166, 166, 168, 168, 168, 168, 168, 168, 171, 171, 171, 171, 176, 176]}}, "density_of_states": {"bin_width_cm-1": 10, "percent_of_modes": [0, 0, 0, 1, 2, 6, 8, 12, 6, 11, 9, 4, 4, 2, 6, 5, 5, 9, 8]}, "mean_frequency_cm-1": 113, "mean_frequency_by_element_cm-1": {"Y": 147, "Pt": 92, "In": 126}, "debye_temperature_of_the_mean_frequency_K": 217, "widest_gap_cm-1": 0, "zero_point_energy_meV_per_atom": 21.0, "vibrational_free_energy_meV_per_atom": {"50 K": 20, "100 K": 14, "200 K": -13, "298 K": -52, "600 K": -215, "1000 K": -491}, "vibrational_entropy_J_per_K_mol_atoms": {"50 K": 6.6, "100 K": 17.8, "200 K": 33.0, "298 K": 42.5, "600 K": 59.7, "1000 K": 72.4}, "isochoric_heat_capacity_J_per_K_mol_atoms": {"50 K": 11.9, "100 K": 19.8, "200 K": 23.4, "298 K": 24.3, "600 K": 24.8, "1000 K": 24.9}, "isochoric_specific_heat_at_298_K_J_per_g_K": 0.164, "mean_on_site_force_constant_N_per_m": {"Y": 119, "Pt": 110, "In": 121}, "rms_displacement_along_one_axis_at_298_K_Å": {"Y": 0.076, "Pt": 0.083, "In": 0.086}, "rms_displacement_along_one_axis_at_0_K_Å": {"Y": 0.037, "Pt": 0.033, "In": 0.037}, "rms_displacement_by_axis_at_298_K_Å": {"Y": {"c": 0.071, "perpendicular to c": 0.078}, "Pt": {"c": 0.079, "perpendicular to c": 0.085}, "In": {"c": 0.087, "perpendicular to c": 0.085}}}, "structure": {"cell": {"a": 4.567, "c": 20.069}, "sites": [["Y", "2c", "1/3", "2/3", 0.25], ["Pt", "4f", "1/3", "2/3", 0.0946], ["Pt", "4f", "1/3", "2/3", 0.6799], ["In", "4e", 0, 0, 0.1414], ["In", "4f", "1/3", "2/3", 0.5417]], "relaxed_in": "r²SCAN", "starting_structure": "a calculated one from the Materials Cloud three-dimensional crystals database, as copied in the data set Massive Atomic Diversity"}, "ground_state": {"method": "r²SCAN", "program": "dft", "energy_above_hull_meV_per_atom": 0, "magnetic_order": "none"}, "notes_on_the_results": {"notes": ["The zone's boundary is listed only where a wave doubles the cell. The softest mode there has 60% of its kinetic energy on Pt and 33% on In, and moves the atoms mostly perpendicular to c.", "The spectrum has no gap wider than 6 cm⁻¹."]}, "run_times": {"this_property": ["r²SCAN single point (18 atoms, 128 k-points): 18 s on 4 vCPUs (AMD EPYC).", "r²SCAN single point, 71 runs: from 18 s (18 atoms, 576 k-points) to 5.5 min (36 atoms, 288 k-points) on 16 vCPUs, summing to 2.4 h.", "phonopy, phonon spectrum and thermal properties from given force constants (18 atoms): 3 s on 4 vCPUs (AMD EPYC).", "phonopy, phonon density of states from given force constants (18 atoms): 3 s on 4 vCPUs (AMD EPYC).", "phonopy, phonon dispersion from given force constants (18 atoms): 1 s on 4 vCPUs (Intel Xeon).", "Together these used 38 vCPU-hours."]}}